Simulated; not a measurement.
{"formula": "Y12Co6Ge", "space_group": "Im-3", "property": "magnetocrystalline anisotropy and orbital moments", "method": {"name": "r²SCAN with spin–orbit coupling, by second variation with a local stand-in for r²SCAN's exchange–correlation kernel in the spins' response", "program": "dft", "known_error": "We haven't tested its orbital moments against measurements."}, "notes": ["Orbital moments are means over a site's atoms, within atomic spheres, in second variation, and positive where parallel to the atom's spin.", "The finest k-mesh has 125 points, with 241 empty bands and a smearing of 0.1 eV.", "The remaining notes are on the crystal's structure and ground state.", "r²SCAN puts the magnetic metals Cr, Fe and Co too low in energy beside many of their compounds, so one that has been made can seem unstable, most of all where that element is among its competing phases.", "r²SCAN can give a metal moments that are too large, or that the real one lacks, and can choose the wrong order."], "structure": {"cell": {"a": 9.659}, "sites": [["Y", "24g", 0, 0.1928, 0.3], ["Co", "12e", 0.1115, 0, 0.5], ["Ge", "2a", 0, 0, 0]], "relaxed_in": "r²SCAN", "starting_structure": "a calculated one from the Alexandria database"}, "values": {"anisotropy_constant_MJ_per_m3": null, "orbital_moments_μB": {"spins along a": {"Y": -0.004, "Co": 0.042}}}, "ground_state": {"method": "r²SCAN", "program": "dft", "energy_above_hull_meV_per_atom": 42, "magnetic_order": "ferrimagnetic"}, "notes_on_the_results": {"notes": ["Spin–orbit coupling is added to the collinear state by second variation. In r²SCAN the spin moments within atomic spheres are Y −0.13, Co 0.95 μB.", "The crystal and its order are cubic, so to second order in the coupling no direction is favoured. The fourth-order constant that is left isn't calculated. In a metal it is usually some hundredths of a MJ/m³, but can be much more where an atom has a large orbital moment."]}, "run_times": {"this_property": ["r²SCAN single point with force-theorem magnetic anisotropy (19 atoms, 5×5×5 k-mesh, spin-polarised): 72 s on 16 vCPUs (AMD EPYC)."]}}